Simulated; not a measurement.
{"formula": "Nb11Co4Ir9", "space_group": "Cmmm", "property": "a calculation that gave no result", "of": {"calculation": "a Mössbauer calculation", "settings": {"element": "Ir"}}, "method": {"name": "a Mössbauer calculation, for the crystal as relaxed in r²SCAN", "program": "dft"}, "notes": ["The remaining notes are on the crystal's structure and ground state.", "r²SCAN puts the magnetic metals Cr, Fe and Co too low in energy beside many of their compounds, so one that has been made can seem unstable, most of all where that element is among its competing phases.", "r²SCAN can give a metal moments that are too large, or that the real one lacks, and can choose the wrong order."], "structure": {"cell": {"a": 12.14, "b": 20.104, "c": 2.979}, "sites": [["Nb", "2a", 0, 0, 0], ["Nb", "4g", 0.2954, 0, 0], ["Nb", "4i", 0, 0.1727, 0], ["Nb", "4i", 0, 0.3732, 0], ["Nb", "8p", 0.2215, 0.1721, 0], ["Co", "8q", 0.1566, 0.4041, 0.5], ["Ir", "2c", 0.5, 0, 0.5], ["Ir", "8q", 0.1155, 0.2719, 0.5], ["Ir", "8q", 0.129, 0.0741, 0.5]], "relaxed_in": "r²SCAN", "starting_structure": "a calculated one from the Alexandria database"}, "ground_state": {"method": "r²SCAN", "program": "dft", "energy_above_hull_meV_per_atom": 25, "magnetic_order": "antiferromagnetic"}, "notes_on_the_results": {"notes": ["The electrons settled in another state when they were calculated again."]}, "run_times": {"this_calculation": ["r²SCAN single point with electric field gradients, 4 runs (48 atoms, spin-polarised, 800 eV cutoff): from 11 min (84 k-points) to 24 min (144 k-points) on 32 vCPUs (Intel Xeon), summing to 71 min."]}}